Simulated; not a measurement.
{"formula": "Zr5Au3", "space_group": "P6_3/mcm", "property": "plasma frequency and Fermi velocity", "method": {"name": "r²SCAN", "program": "The DFT code and BoltzTraP2 26.3.1", "known_error": "In our tests on 28 metals, its plasma frequencies missed the measured ones by 13% in the median and were mostly too high, most of all in the magnets Fe and FeSn, at 1.7 and 2.6 times the measured."}, "notes": ["BoltzTraP2 interpolated the bands from 936 irreducible k-points. The sums over the Fermi surface are at 300 K, without spin–orbit coupling. The plasma frequency is Drude's, unscreened. All electrons are taken to have one mean free path λ, which isn't calculated. Correlations that make electrons heavier are left out.", "These are the figures of the magnetic order that is given, and can change much with that order."], "caution": "The crystal's structure or ground state is in some doubt; see the notes after the results.", "structure": {"cell": {"a": 8.481, "c": 5.348}, "sites": [["Zr", "4d", "1/3", "2/3", 0], ["Zr", "6g", 0.2439, 0, 0.25], ["Au", "6g", 0.6028, 0, 0.25]], "relaxed_in": "r²SCAN", "starting_structure": "a calculated one from the Alexandria database"}, "values": {"plasma_frequency_eV": 2.42, "rms_fermi_velocity_1e5_m_per_s": 2.35, "resistivity_times_mean_free_path_1e-16_ohm_m2": 24.1, "lowest_plasma_frequency_eV": 1.48, "highest_plasma_frequency_eV": 3.63, "resistivity_times_mean_free_path_along_best_axis_1e-16_ohm_m2": 12.7, "resistivity_times_mean_free_path_along_worst_axis_1e-16_ohm_m2": 43.7, "spin_polarisation_of_current_percent": 2}, "ground_state": {"method": "r²SCAN", "program": "dft", "energy_above_hull_meV_per_atom": 27, "magnetic_order": "ferromagnetic", "kind_of_order_is_decided_in_this_method": false}, "notes_on_the_results": {"notes": ["The plasma frequency is 1.48 eV in the ab plane and 3.63 along c, with a root mean square of 2.42.", "The resistivity times λ is 43.7 × 10⁻¹⁶ Ω m² in the ab plane and 12.7 along c, with a harmonic mean of 24.1.", "The mean plasma frequency is 1.73 eV for the majority spin and 1.70 eV for the minority spin, which add in squares. In these sums the two spins have 0.47 and 0.37 states per eV and atom, with root-mean-square velocities of 2.24 and 2.48 × 10⁵ m/s. With one relaxation time, the current's spin polarisation is 2%, in favour of the majority spin.", "The remaining notes are on the crystal's structure and ground state.", "The magnetic order is undecided, since the lowest states are too close to rank with confidence. DFT often gives a metal weak moments that the real one lacks, so this one's may not be real."]}, "run_times": {"this_property": ["r²SCAN single point with band energies, 10 runs (16 atoms, 324 k-points, spin-polarised): from 30 s (bands at 70 k-points) to 4.3 min (bands at 320 k-points) on 16 vCPUs, summing to 18 min.", "BoltzTraP2, band interpolation and Boltzmann transport, 5 runs (16 atoms): from 4 s (26 bands, 35 irreducible k-points) to 14 s (28 bands, 936 irreducible k-points) on 4 vCPUs (AMD EPYC), summing to 38 s.", "Together these used 4.7 vCPU-hours."]}}